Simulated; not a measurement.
{"formula": "CaMgSi2P4", "space_group": "I-4", "property": "Raman spectrum", "method": {"name": "harmonic modes at Γ, from force constants, Born charges and Raman tensors by perturbation theory in r²SCAN, with Placzek's formula for a powder's areas at 532 nm and 300 K, off resonance", "program": "The DFT code, with our own scripts for the modes, their symmetries and their areas", "known_error": "In our tests on 40 insulators, half of 110 measured Raman lines were met within 1.4%, and nine in ten within 7%; the line of largest area was the one that is measured strongest in 8 of 10 crystals (whose spectra we took from memory), and no efficiency was set against a measured one."}, "notes": ["Strongest means of largest area. Widths aren't calculated, and a narrow line may stand taller.", "Only a few kinds of bond are examined in naming a mode's motion, so it may also stretch others.", "Stability away from Γ wasn't calculated.", "The remaining notes are on the crystal's structure and ground state.", "The gap in r²SCAN is typically 20 to 30% too narrow, by our tests."], "caution": "Some of these results are doubtful; see the notes after them.", "values": {"lines_allowed_by_symmetry": 15, "strongest_line_cm-1": 316, "strongest_line_percent_of_area": 22, "strongest_line_efficiency_1e-9_per_cm_per_sr": 340, "total_efficiency_1e-9_per_cm_per_sr": 1600, "lines": [{"frequency_cm-1": 101, "symmetry": "B", "area_percent_of_strongest": 9, "kinetic_energy_and_motion": "Ca 75%"}, {"frequency_cm-1": 122, "symmetry": "E", "area_percent_of_strongest": 15, "kinetic_energy_and_motion": "P 65%, Ca 21%"}, {"frequency_cm-1": 147, "symmetry": "B", "area_percent_of_strongest": 18, "kinetic_energy_and_motion": "Mg 84%"}, {"frequency_cm-1": 191, "symmetry": "E", "area_percent_of_strongest": 60, "kinetic_energy_and_motion": "P 35%, Si 28%, Mg 27%"}, {"frequency_cm-1": 200, "symmetry": "A", "area_percent_of_strongest": 61, "kinetic_energy_and_motion": "P 100%"}, {"frequency_cm-1": 246, "symmetry": "B", "area_percent_of_strongest": 39, "kinetic_energy_and_motion": "P 72%, Si 23%"}, {"frequency_cm-1": 247, "symmetry": "E", "area_percent_of_strongest": 22, "kinetic_energy_and_motion": "P 33%, Ca 33%, Mg 32%"}, {"frequency_cm-1": 276, "symmetry": "E", "area_percent_of_strongest": 26, "kinetic_energy_and_motion": "P 33%, Si 27%, Mg 21%"}, {"frequency_cm-1": 313, "symmetry": "B", "area_percent_of_strongest": 9, "kinetic_energy_and_motion": "Si 48%, P 46%"}, {"frequency_cm-1": 316, "symmetry": "A", "area_percent_of_strongest": 100, "kinetic_energy_and_motion": "P 100%"}, {"frequency_cm-1": 396, "symmetry": "A", "area_percent_of_strongest": 12, "kinetic_energy_and_motion": "P 100%; stretches Si–P"}, {"frequency_cm-1": 404, "symmetry": "B", "area_percent_of_strongest": 11, "kinetic_energy_and_motion": "P 56%, Si 44%; stretches Si–P"}, {"frequency_cm-1": 465, "symmetry": "E", "area_percent_of_strongest": 42, "kinetic_energy_and_motion": "Si 62%, P 38%; stretches Si–P"}, {"frequency_cm-1": 484, "symmetry": "B", "area_percent_of_strongest": 23, "kinetic_energy_and_motion": "P 55%, Si 45%; stretches Si–P"}, {"frequency_cm-1": 509, "symmetry": "E", "area_percent_of_strongest": 13, "kinetic_energy_and_motion": "Si 54%, P 45%; stretches Si–P"}], "optical_modes_by_where_symmetry_allows_them": {"Raman": "3A", "Raman and infrared": "6B + 6E"}, "mean_electronic_permittivity": 8.5}, "structure": {"cell": {"a": 6.256, "c": 8.685}, "sites": [["Ca", "2a", 0, 0, 0], ["Mg", "2c", 0, 0.5, 0.25], ["Si", "2b", 0, 0, 0.5], ["Si", "2d", 0, 0.5, 0.75], ["P", "8g", 0.187, 0.2361, 0.6356]], "relaxed_in": "r²SCAN", "starting_structure": "a calculated one from the Open Quantum Materials Database"}, "ground_state": {"method": "r²SCAN", "program": "dft", "energy_above_hull_meV_per_atom": 65, "magnetic_order": "none"}, "notes_on_the_results": {"notes": ["In the vibration at 316 cm⁻¹, with the largest move of an atom taken as 0.1 Å, the first-order changes of length include +0.03 to +0.07 Å for Si–P (2.22 to 2.25 Å long, and changing most at 2.25), −0.08 Å for Mg–P (2.65 Å long) and −0.06 Å for Ca–P (2.82 Å long).", "For the three strongest lines, the sites with at least 15% of the kinetic energy are: P (100%) in the A line at 316 cm⁻¹; P (100%) in the A line at 200 cm⁻¹; P (35%), Mg (27%) and Si1 (16%) in the E line at 191 cm⁻¹. An element's sites are numbered in the structure's order.", "With a least direct gap of only 1.67 eV in r²SCAN, the Raman strengths are rough, and in our test a gap of 1.2 eV gave ZnO the wrong strongest line. They grow fast as a gap narrows, so any error in the gap shows in them, and a laser of 2.33 eV that is near the real gap, or above it, gives other strengths, by resonance.", "Polar modes are given at their transverse frequencies, with only the Raman area that is scattered within about 15 cm⁻¹ of those. Their longitudinal and oblique waves scatter at other frequencies, up to 541 cm⁻¹, and are left out of the lines, the total and the shares."]}, "run_times": {"this_property": ["r²SCAN DFPT Γ-point phonons, permittivity and Born charges with their ground state (8 atoms, 108 k-points, further k-points of its own for the field's response): 32 s on 16 vCPUs (Intel Xeon).", "r²SCAN DFPT Raman tensors and χ⁽²⁾ with their ground state (8 atoms, 4×4×4 k-mesh, 6×6×6 k-mesh for the density and further k-points of its own for the field's response): 2.6 min on 16 vCPUs (Intel Xeon).", "Together these used 50 vCPU-minutes."]}}